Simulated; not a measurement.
{"formula": "Cu2AuAl", "space_group": "P4/mmm", "property": "plasma frequency and Fermi velocity", "method": {"name": "r²SCAN", "program": "The DFT code and BoltzTraP2 26.3.1", "known_error": "In our tests on 28 metals, its plasma frequencies missed the measured ones by 13% in the median and were mostly too high, most of all in the magnets Fe and FeSn, at 1.7 and 2.6 times the measured."}, "notes": ["BoltzTraP2 interpolated the bands from 322 irreducible k-points. The sums over the Fermi surface are at 300 K, without spin–orbit coupling. The plasma frequency is Drude's, unscreened. All electrons are taken to have one mean free path λ, which isn't calculated. Correlations that make electrons heavier are left out."], "caution": "The crystal's structure or ground state is in some doubt; see the notes after the results.", "values": {"plasma_frequency_eV": 8.82, "rms_fermi_velocity_1e5_m_per_s": 12.0, "resistivity_times_mean_free_path_1e-16_ohm_m2": 7.65, "lowest_plasma_frequency_eV": 8.58, "highest_plasma_frequency_eV": 8.94, "resistivity_times_mean_free_path_along_best_axis_1e-16_ohm_m2": 7.52, "resistivity_times_mean_free_path_along_worst_axis_1e-16_ohm_m2": 7.93}, "structure": {"cell": {"a": 3.782, "c": 3.822}, "sites": [["Cu", "2e", 0, 0.5, 0.5], ["Au", "1a", 0, 0, 0], ["Al", "1c", 0.5, 0.5, 0]], "relaxed_in": "r²SCAN", "starting_structure": "a calculated one from the Alexandria database"}, "ground_state": {"method": "r²SCAN", "program": "dft", "energy_above_hull_meV_per_atom": 23, "magnetic_order": "none"}, "notes_on_the_results": {"notes": ["The plasma frequency is 8.94 eV in the ab plane and 8.58 along c, with a root mean square of 8.82. On their own k-mesh, these sums have 0.28 states per eV and atom at the Fermi level.", "The resistivity times λ is 7.52 × 10⁻¹⁶ Ω m² in the ab plane and 7.93 along c, with a harmonic mean of 7.65.", "The remaining notes are on the crystal's structure and ground state.", "The crystal lies 23 meV per atom above another structure of this formula, one built by analogy with a form of Cu₂AuGa, in space group Pmmn."]}, "run_times": {"this_property": ["r²SCAN single point with band energies, 3 runs (4 atoms, 810 k-points): from 9 s (bands at 135 k-points) to 10 s (bands at 320 k-points) on 4 vCPUs (Intel Xeon), summing to 28 s.", "BoltzTraP2, band interpolation and Boltzmann transport, 2 runs (4 atoms, 2 bands): 6 s (135 irreducible k-points) and 7 s (322 irreducible k-points) on 4 vCPUs (Intel Xeon).", "Together these used 2.7 vCPU-minutes."]}}